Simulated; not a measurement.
{"formula": "EuO", "space_group": "Fm-3m", "property": "sound speeds, the Debye temperature, and rough estimates of the thermal conductivity", "method": {"name": "Christoffel's equation for sound, starting from the crystal as relaxed in optB86b-vdW", "program": "VASP 6.6.1", "run_in": "optB86b-vdW", "by_quantity": ["Debye temperature, longitudinal speed of sound, transverse speed of sound: optB86b-vdW, from the elastic constants"], "in_general": "The elastic constants, from strained cells in the ground state's own method, give the speeds and the Debye temperature. Cahill's model gives the conductivity of a glass, and Slack's formula a rough one for the crystal, with no scattering calculated and the anharmonicity guessed from Poisson's ratio. In our test on 51 measured crystals, with r²SCAN's elastic constants, Slack's was typically off by a factor of 2.6, either way. The ground state's own program gives the stresses. Our own scripts fit the elastic constants to them, and apply the published formulas.", "caveats": ["The ground state's runs didn't search the filling of the open d or f shell, so a state of lower energy, perhaps with a gap, may have been missed."]}, "values": {"longitudinal_sound_speed_of_a_polycrystal_in_km/s": 4.73, "shear_sound_speed_of_a_polycrystal_in_km/s": 2.77, "Debye_mean_of_the_sound_speeds_in_km/s": 3.05, "highest_sound_speed_in_any_direction_in_km/s": 5.09, "lowest_sound_speed_in_any_direction_in_km/s": 2.5, "acoustic_impedance_of_a_polycrystal_in_MRayl": 42.0, "Debye_temperature_from_the_elastic_constants_in_K": 363, "least_lattice_thermal_conductivity_at_300_K_by_Cahill's_model_in_W/(m_K)": 0.83, "lattice_thermal_conductivity_at_300_K_by_Slack's_formula_in_W/(m_K)": null}, "structure": {"cell": {"a": 5.011}, "sites": [["Eu", "4a", 0, 0, 0], ["O", "4b", 0.5, 0.5, 0.5]], "relaxed_in": "optB86b-vdW", "starting_structure": "a measured one from the Crystallography Open Database"}, "notes_on_the_results": {"notes": ["Sound, from the elastic constants by VASP's optB86b-vdW: in a polycrystal 4.73 km/s lengthwise and 2.77 in shear, from a bulk modulus of 108 GPa, a shear modulus of 67.9 GPa and a density of 8.87 g/cm³. Its acoustic impedance is 42.0 MRayl.", "The three waves' speeds in km/s are 5.09, 2.50 and 2.50 along a. Over all directions they range from 2.50 to 5.09.", "Debye temperature: 363 K, from a mean speed of 3.05 km/s, which is over the single crystal's directions and weights the slowest waves most.", "Cahill's model gives 0.83 W/(m K) at 300 K for the conductivity that its lattice would have as a glass, which is roughly the least that it could have.", "In optB86b-vdW it is a metal, whose electrons carry and scatter heat, so Slack's estimate is left out."]}, "run_times": {"this_calculation": ["The learned potential PET-OMat, finite-difference Hessian to precondition DFT's relaxation, 3 runs (2 atoms): 1 s each on 4 vCPUs (AMD EPYC), summing to 3 s.", "VASP, optB86b-vdW relaxation in a fixed cell for the elastic constants, 3 runs (2 atoms, 23×23×23 k-mesh, spin-polarised, 1 step): 94 s to 9.8 min each on 16 vCPUs (AMD EPYC), summing to 21 min.", "Together these used 5.6 vCPU-hours."]}}